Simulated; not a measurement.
{"formula": "AgSnBi", "space_group": "R-3m", "property": "relaxed structure and formation energy", "method": {"name": "r²SCAN+rVV10", "program": "our DFT code", "known_error": "On layered crystals in our tests, it missed measured formation enthalpies by 0.08 eV per atom and volumes by 1.9% on average. Its competing phases and elements may have used any of our builds. Put on one zero, their energies agreed within 0.13 meV per atom in nine of ten, but about one magnetic run in fifty ended in another state."}, "notes": ["The values with spin–orbit coupling rest on a further run, with no atom moved. All the others leave it out. In our tests on six compounds, our DFT code and VASP differed by 0.01 eV per atom on average in the coupling's effect on the formation energy.", "The hull is built from a list of measured and predicted phases of these elements, in the same method. Most of those were relaxed by a learned potential and then loosely by DFT, which in a few left the potential's cell as it was.", "In our tests the cohesive energies of 22 transition metals missed by 0.4 eV per atom on average, and a compound carries its elements' errors in proportion.", "Without spin–orbit coupling, which lowers free atoms of Tl, Pb, Bi and Po, the cohesive energy is too high.", "The states at the Fermi level are averaged over about 0.1 eV.", "The formation energy is relative to fcc Ag, grey Sn and rhombohedral Bi.", "Our list of phases has no other structure of this formula, so none was compared."], "values": {"formation_energy_eV_per_atom": 0.091, "energy_above_hull_meV_per_atom": 91, "cohesive_energy_eV_per_atom": 2.97, "band_gap_eV": 0.0, "states_at_fermi_level_per_eV_per_atom": 0.26, "unenhanced_sommerfeld_coefficient_mJ_per_K2_per_mol_of_atoms": 0.6, "density_g_per_cm3": 8.44, "volume_Å3_per_atom": 28.55, "magnetic_order": "none", "formation_energy_with_spin_orbit_eV_per_atom": 0.106, "band_gap_with_spin_orbit_eV": 0.0, "states_at_fermi_level_with_spin_orbit_per_eV_per_atom": 0.27, "dimensions_of_bonding": 2, "is_polar": false, "nearest_neighbours_Å": {"Ag–Sn": 2.76, "Ag–Bi": 3.0}, "neighbours": {"Ag": "4 Sn (1 at 2.76 and 3 at 2.97 Å), 3 Ag at 2.89 Å and 1 Bi at 3.00 Å", "Sn": "4 Ag (1 at 2.76 and 3 at 2.97 Å) and 3 Bi at 3.00 Å", "Bi": "1 Ag at 3.00 Å and 3 Sn at 3.00 Å"}, "shortest_distances_of_other_pairs_Å": {"Bi–Bi": 3.65}, "lowest_mixture_of_other_formulas": [{"formula": "Ag", "share_of_atoms": 0.333}, {"formula": "Bi", "share_of_atoms": 0.333}, {"formula": "Sn", "share_of_atoms": 0.333}], "energy_above_that_mixture_meV_per_atom": 91}, "structure": {"cell": {"a": 4.474, "c": 29.649}, "sites": [["Ag", "6c", 0, 0, 0.1886], ["Sn", "6c", 0, 0, 0.0953], ["Bi", "6c", 0, 0, 0.2898]], "relaxed_in": "r²SCAN+rVV10", "before_relaxation": {"source": "a calculated one from the Alexandria database", "space_group": "R-3m", "cell": {"a": 4.603, "c": 29.403}, "sites": [["Ag", "6c", 0, 0, 0.1891], ["Sn", "6c", 0, 0, 0.0938], ["Bi", "6c", 0, 0, 0.2914]]}}, "notes_on_the_results": {"notes": ["DFT reaches this structure both by itself and after a learned potential has taken the relaxation's first steps. No distortion of lower symmetry was looked for, except any that an order of spins or orbitals brings, so the crystal may be unstable against one.", "The strongest bonds, judged by their lengths, form layers, and the shortest contact between those is Bi–Bi at 3.65 Å.", "No lower state came from starting with parallel spins.", "Its electrons could fill whole bands, but these overlap the next by at least 0.92 eV."]}, "run_times": {"relaxation_and_ground_state": ["The learned potential PET-MAD, first guess at the structure, which DFT may not use (6 atoms): 15 s on 4 vCPUs (AMD EPYC).", "Our DFT code, r²SCAN+rVV10 single point, 5 runs (6 atoms): from 12 s (50 k-points, spin-polarised) to 21 s (242 k-points, spin-polarised, light settings) on 4 vCPUs (Intel Xeon), summing to 76 s.", "Our DFT code, r²SCAN+rVV10 relaxation, 3 runs (6 atoms): from 6 s (338 k-points, 2 steps) to 21 s (338 k-points, 7 steps) on 16 vCPUs (Intel Xeon), summing to 42 s.", "Our DFT code, r²SCAN+rVV10 relaxation (6 atoms, 100 k-points, 5 steps): 11 s on 4 vCPUs (Intel Xeon).", "Our DFT code, r²SCAN+rVV10 single point with band energies (6 atoms, 338 k-points, bands at 156 k-points): 8 s on 16 vCPUs (Intel Xeon).", "Our DFT code, r²SCAN+rVV10 single point with density of states (6 atoms, 121 k-points, 968-point k-mesh for the density of states): 17 s on 4 vCPUs (Intel Xeon).", "Our DFT code, r²SCAN+rVV10+SOC single point with density of states (6 atoms, 121 k-points, 968-point k-mesh for the density of states): 25 s on 16 vCPUs (Intel Xeon).", "Together these used 28 vCPU-minutes."]}}